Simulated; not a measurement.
{"formula": "Ag2O", "space_group": "Cmcm", "property": "spin–orbit splittings at the band edges", "method": {"name": "r²SCAN with spin–orbit coupling", "program": "dft", "known_error": "In our tests on 11 semiconductors with no atom heavier than tellurium, r²SCAN's split-off energies were typically 5% under the measured ones (in Carrier and Wei, arXiv:cond-mat/0403409), while its gaps are usually too narrow, and its spin splittings have had only one test against measurement (Sakano et al., arXiv:1205.3005)."}, "notes": ["The bands, and so the gap, were made self-consistent with spin–orbit coupling, with no atom moved.", "The crystal has an inversion, which with time reversal keeps every level twofold, so no band's spins are split.", "Coordinates of k are in the reciprocal axes of the conventional cell.", "The remaining notes are on the crystal's structure and ground state.", "r²SCAN puts Cu's and Ag's filled d levels too high, so such a compound's gap is typically 0.8 to 1.5 eV too narrow, and can close."], "values": {"r²SCAN_gap_without_the_coupling_eV": 0.27, "r²SCAN_gap_with_the_coupling_eV": 0.25, "valence_top_at": "zone-boundary point k = (0.5, 0.5, 0)", "conduction_bottom_at": "near k = (0, 0.14, 0)", "valence_spin_splitting_meV": 0, "valence_spin_splitting_coefficient_α_eV_Å": 0, "conduction_spin_splitting_meV": 0, "conduction_spin_splitting_coefficient_α_eV_Å": 0}, "measured": ["Measured on Ag2O (Pn-3m): band gap 1.4 eV (direct, approximate).", "Measured on Ag2O (Pn-3m): band gap 1.35 eV (approximate).", "Measured on Ag2O (Pn-3m): band gap 1.2 eV (300 K)."], "structure": {"cell": {"a": 4.432, "b": 5.726, "c": 7.445}, "sites": [["Ag", "4a", 0, 0, 0], ["Ag", "4c", 0, 0.3985, 0.25], ["O", "4c", 0, 0.8259, 0.25]], "relaxed_in": "r²SCAN", "starting_structure": "a calculated one from the Open Quantum Materials Database"}, "ground_state": {"method": "r²SCAN", "program": "dft", "energy_above_hull_meV_per_atom": 29, "magnetic_order": "none"}, "notes_on_the_results": {"notes": ["Without the coupling, neither edge is a threefold level that lies clear of the other bands, so no split-off energy is given.", "The remaining notes are on the crystal's structure and ground state.", "The crystal lies 29 meV per atom above another structure of this formula, a measured one (COD 1010486) in space group Pn-3m."]}, "run_times": {"this_property": ["r²SCAN+SOC single point with band energies (6 atoms, 144 k-points, with a search for the band edges over many further k-points): 9 s on 16 vCPUs (Intel Xeon)."]}}